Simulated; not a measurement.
{"material": "amorphous Si₀.₉Sn₀.₁O₂ on GaN", "family": "amorphous insulators on GaN and silicon carbide", "design": {"channel": "GaN", "host": "Si", "guest": "Sn", "share": 0.1, "nitrogen": 0}, "what": "one cell of amorphous Si₀.₉Sn₀.₁O₂", "formula": "Sn4O78Si35", "method": "Quenched from the melt with the learned potential PET-MAD, which also gave the vibrations, and relaxed with its cell in r²SCAN (our DFT code). The gap with vibrations is from one snapshot, so its difference from the gap at rest is noisy. A gap is at Γ. It passes over one filled level for every 20 anions, and up to as many empty ones that are spread over fewer than ten atoms. The optical permittivity is from r²SCAN in VASP.", "check_against_measurements": {"summary": "Barriers for holes were compared with 18 photoemission values from three groups, mostly of simple oxides on GaN. A change of insulator within one group's values was 0.63 eV off, against 1.03 eV for predicting no change, but among the metal oxides alone it was hardly better than predicting no change. Barriers for electrons failed the same check (1.6 eV off, no better than no change), and oxynitrides, the interface's own dipole and the other properties are unchecked.", "properties": {"barrier for holes": {"bar": "missed, with an error in a change of 0.63 eV, where 0.5 was allowed and predicting no change gives 1.03", "least_change_taken_as_resolved": "0.65 eV"}}, "failed": {"barrier for electrons": "an error in a change of 1.63 eV, against a bar of 0.50 and 1.60 for predicting no change"}}, "known_limit": "Against 12 measured cases on GaN and SiC, ten of this method's conduction edges were within about 0.8 eV, as often high as low. MgO's was about 3 eV too low, and that of an oxide of Al and Ti 1.5 eV too high. So a change in the barrier for electrons between insulators was no better than predicting none.", "caveats": ["By our own rule, a cell is partly crystallised if its cations' strongest Bragg peak is over half a perfect crystal's. Glassy ones have 0.15 to 0.4 of it, and some lie between.", "The hybrid's gaps of these glasses can miss those of real films by about 2 eV either way. Silica's is 9.9 eV against a measured 8.9 (Afanas'ev and Stesmans, 2000), and MgO's barriers on GaN are 2.3 eV for holes and 0.1 for electrons, against a measured 1.2 and 2.8 (Supardan and colleagues, 2019)."], "quench_ps": 13.8, "partly_crystallised": false, "density_g_cm3": 2.694, "optical_permittivity_zz": 2.303, "gap_ev": {"r2scan": 5.071, "hse06": 6.271, "dielectric_dependent_pbe0": 9.014, "dielectric_dependent_pbe0_with_vibrations": 8.708}, "cations": {"Si": {"anions_around": 4.029, "median_bond_angstrom": 1.621}, "Sn": {"anions_around": 4.5, "median_bond_angstrom": 1.973}}, "largest_force_left_ev_angstrom": 0.05, "structure_from_learned_potential": {"lattice_angstrom": [[11.913, 0.0, 0.0], [0.0, 11.913, 0.0], [0.0, 0.0, 11.913]], "sites_fractional": [["O", 0.4499, 0.1857, 0.015], ["O", 0.1611, 0.364, 0.7641], ["O", 0.4636, 0.4157, 0.5401], ["O", 0.3024, 0.4342, 0.338], ["Si", 0.1817, 0.412, 0.4025], ["O", 0.9668, 0.3601, 0.6281], ["O", 0.1894, 0.0363, 0.8343], ["Si", 0.1042, 0.9305, 0.3016], ["Si", 0.8144, 0.4518, 0.2233], ["Si", 0.6327, 0.6138, 0.5671], ["O", 0.0285, 0.0465, 0.0088], ["Si", 0.033, 0.7453, 0.8138], ["Si", 0.2728, 0.7026, 0.1469], ["O", 0.6674, 0.9535, 0.2803], ["Si", 0.1554, 0.031, 0.528], ["O", 0.8307, 0.4861, 0.3557], ["Si", 0.7944, 0.8475, 0.856], ["Sn", 0.9253, 0.3481, 0.7929], ["Si", 0.1822, 0.3394, 0.8994], ["Si", 0.7657, 0.6933, 0.2054], ["O", 0.9948, 0.6334, 0.3024], ["O", 0.5581, 0.2091, 0.2], ["O", 0.7145, 0.3376, 0.7381], ["O", 0.7039, 0.505, 0.6048], ["Si", 0.1141, 0.6727, 0.3576], ["Si", 0.2114, 0.9232, 0.7605], ["O", 0.4584, 0.5996, 0.3132], ["O", 0.7972, 0.7992, 0.1308], ["O", 0.56, 0.3632, 0.3526], ["O", 0.413, 0.0333, 0.1737], ["O", 0.5119, 0.7576, 0.8365], ["Si", 0.405, 0.5289, 0.5841], ["O", 0.8126, 0.5722, 0.157], ["O", 0.383, 0.6355, 0.1205], ["O", 0.5387, 0.8015, 0.3825], ["O", 0.1671, 0.6508, 0.0771], ["Si", 0.6091, 0.6669, 0.8762], ["Si", 0.5075, 0.1147, 0.1152], ["O", 0.0839, 0.9715, 0.4292], ["O", 0.4362, 0.0807, 0.631], ["O", 0.7586, 0.8926, 0.7279], ["O", 0.4299, 0.2155, 0.4552], ["O", 0.2486, 0.6529, 0.2861], ["O", 0.6973, 0.7237, 0.6097], ["O", 0.3332, 0.5931, 0.4869], ["Si", 0.5037, 0.1037, 0.7465], ["O", 0.5107, 0.3911, 0.926], ["O", 0.6331, 0.1334, 0.7193], ["O", 0.0272, 0.1829, 0.1835], ["O", 0.8454, 0.4987, 0.7886], ["O", 0.2164, 0.9946, 0.2586], ["O", 0.2939, 0.8367, 0.1337], ["Sn", 0.4451, 0.5174, 0.0201], ["Si", 0.9722, 0.0674, 0.133], ["O", 0.3149, 0.4929, 0.6785], ["O", 0.1687, 0.948, 0.6346], ["O", 0.0802, 0.6333, 0.8772], ["O", 0.6302, 0.6813, 0.2184], ["O", 0.1082, 0.7182, 0.4891], ["O", 0.3029, 0.5613, 0.9256], ["O", 0.5714, 0.6188, 0.9942], ["Si", 0.4362, 0.2794, 0.9192], ["Si", 0.2938, 0.9745, 0.1501], ["O", 0.1191, 0.7978, 0.2942], ["Si", 0.6973, 0.2302, 0.6506], ["O", 0.0831, 0.139, 0.5671], ["O", 0.1044, 0.5439, 0.6396], ["O", 0.004, 0.9657, 0.2183], ["O", 0.1385, 0.8291, 0.8218], ["O", 0.7259, 0.7321, 0.8786], ["O", 0.1075, 0.3248, 0.3312], ["O", 0.1306, 0.5352, 0.405], ["O", 0.1962, 0.371, 0.5335], ["O", 0.6285, 0.5555, 0.7971], ["Si", 0.1725, 0.5752, 0.9606], ["Si", 0.5731, 0.3439, 0.2184], ["Si", 0.148, 0.0844, 0.9551], ["Si", 0.6757, 0.8571, 0.6249], ["O", 0.5991, 0.0333, 0.0636], ["O", 0.4989, 0.993, 0.8261], ["Si", 0.3382, 0.5651, 0.3542], ["Si", 0.6021, 0.9243, 0.3934], ["O", 0.6296, 0.6073, 0.4333], ["Si", 0.5658, 0.6773, 0.3362], ["O", 0.447, 0.2137, 0.8009], ["Si", 0.7226, 0.4785, 0.7369], ["O", 0.9212, 0.6097, 0.5146], ["O", 0.1254, 0.4435, 0.9679], ["O", 0.9164, 0.2315, 0.374], ["Si", 0.4722, 0.8696, 0.7709], ["Sn", 0.7308, 0.9521, 0.1149], ["O", 0.2428, 0.04, 0.0421], ["Si", 0.4128, 0.0875, 0.4971], ["O", 0.9253, 0.8081, 0.8643], ["O", 0.7674, 0.9399, 0.9475], ["O", 0.8168, 0.1777, 0.6157], ["O", 0.5428, 0.871, 0.6547], ["O", 0.4987, 0.0091, 0.4275], ["O", 0.7029, 0.3816, 0.1934], ["O", 0.2805, 0.0598, 0.4818], ["Si", 0.1901, 0.4409, 0.653], ["O", 0.9247, 0.3743, 0.199], ["O", 0.0018, 0.7237, 0.6838], ["O", 0.6876, 0.9201, 0.5041], ["Si", 0.0364, 0.6455, 0.58], ["O", 0.5046, 0.6138, 0.6178], ["Si", 0.8878, 0.6073, 0.3831], ["Si", 0.9924, 0.2801, 0.2708], ["O", 0.4833, 0.4169, 0.1504], ["O", 0.8392, 0.076, 0.1308], ["O", 0.3108, 0.3292, 0.9321], ["Sn", 0.9506, 0.2296, 0.534], ["O", 0.8053, 0.7065, 0.3379], ["O", 0.3376, 0.8727, 0.7542], ["O", 0.1299, 0.219, 0.9342], ["O", 0.6263, 0.2676, 0.5419], ["Si", 0.5203, 0.3149, 0.4708]]}, "structure_after_r2scan": {"lattice_angstrom": [[12.028, 0.223, -0.216], [0.223, 11.748, 0.137], [-0.216, 0.137, 11.812]], "sites_fractional": [["O", 0.4243, 0.2024, 0.0273], ["O", 0.1317, 0.3799, 0.753], ["O", 0.4656, 0.4038, 0.559], ["O", 0.2992, 0.4291, 0.3369], ["Si", 0.1793, 0.4099, 0.3962], ["O", 0.9598, 0.3667, 0.56], ["O", 0.1858, 0.0352, 0.8366], ["Si", 0.1072, 0.9383, 0.3019], ["Si", 0.8092, 0.4546, 0.2299], ["Si", 0.6354, 0.605, 0.5717], ["O", 0.0227, 0.0438, 0.0027], ["Si", 0.0358, 0.7514, 0.8179], ["Si", 0.2714, 0.7104, 0.1434], ["O", 0.6575, 0.9565, 0.2777], ["Si", 0.1613, 0.0281, 0.5339], ["O", 0.8399, 0.4913, 0.3612], ["Si", 0.7925, 0.8444, 0.8609], ["Sn", 0.9711, 0.4475, 0.6953], ["Si", 0.1756, 0.3356, 0.8919], ["Si", 0.7492, 0.6971, 0.2047], ["O", 0.9891, 0.6529, 0.3036], ["O", 0.5529, 0.2123, 0.2086], ["O", 0.7164, 0.3198, 0.7487], ["O", 0.7117, 0.4937, 0.6137], ["Si", 0.1152, 0.6768, 0.3503], ["Si", 0.2152, 0.9193, 0.7694], ["O", 0.4537, 0.5986, 0.3163], ["O", 0.7773, 0.8033, 0.1281], ["O", 0.5544, 0.3648, 0.3645], ["O", 0.4111, 0.0359, 0.1781], ["O", 0.5191, 0.7421, 0.8386], ["Si", 0.4108, 0.5239, 0.5902], ["O", 0.8019, 0.5759, 0.1598], ["O", 0.386, 0.652, 0.1153], ["O", 0.5349, 0.8008, 0.3835], ["O", 0.1684, 0.6557, 0.0706], ["Si", 0.6218, 0.6559, 0.886], ["Si", 0.497, 0.1243, 0.1207], ["O", 0.0878, 0.9755, 0.4313], ["O", 0.4468, 0.08, 0.6405], ["O", 0.7558, 0.8841, 0.7288], ["O", 0.4275, 0.215, 0.4613], ["O", 0.2465, 0.6493, 0.2802], ["O", 0.6987, 0.7137, 0.614], ["O", 0.3338, 0.5845, 0.4883], ["Si", 0.5236, 0.0926, 0.755], ["O", 0.4899, 0.3976, 0.9262], ["O", 0.6514, 0.1095, 0.7218], ["O", 0.0243, 0.187, 0.1691], ["O", 0.8551, 0.4838, 0.7934], ["O", 0.2164, 0.0038, 0.2637], ["O", 0.2848, 0.8467, 0.1325], ["Sn", 0.4482, 0.5268, 0.0247], ["Si", 0.9666, 0.0707, 0.125], ["O", 0.3159, 0.4969, 0.6843], ["O", 0.1714, 0.9381, 0.6396], ["O", 0.0788, 0.6248, 0.8677], ["O", 0.6181, 0.6795, 0.2197], ["O", 0.1185, 0.724, 0.4845], ["O", 0.3044, 0.5614, 0.9244], ["O", 0.5852, 0.608, 0.0049], ["Si", 0.4307, 0.2797, 0.914], ["Si", 0.2906, 0.9844, 0.1545], ["O", 0.1258, 0.8042, 0.2904], ["Si", 0.7069, 0.2148, 0.6594], ["O", 0.0887, 0.1396, 0.5733], ["O", 0.096, 0.5463, 0.6338], ["O", 0.0028, 0.9724, 0.2186], ["O", 0.1445, 0.8251, 0.8333], ["O", 0.7348, 0.723, 0.8855], ["O", 0.1035, 0.3211, 0.3306], ["O", 0.1278, 0.5365, 0.3996], ["O", 0.2014, 0.3723, 0.5327], ["O", 0.6444, 0.5397, 0.8125], ["Si", 0.1774, 0.5746, 0.9592], ["Si", 0.5701, 0.3471, 0.23], ["Si", 0.1384, 0.0862, 0.9531], ["Si", 0.6718, 0.8494, 0.6261], ["O", 0.5898, 0.0513, 0.0585], ["O", 0.5129, 0.9785, 0.833], ["Si", 0.3378, 0.5594, 0.3536], ["Si", 0.5973, 0.9237, 0.3915], ["O", 0.6272, 0.5989, 0.4371], ["Si", 0.5599, 0.6747, 0.3388], ["O", 0.4832, 0.2069, 0.8145], ["Si", 0.725, 0.4566, 0.7465], ["O", 0.9243, 0.6244, 0.5164], ["O", 0.1385, 0.4398, 0.9704], ["O", 0.9185, 0.2144, 0.3604], ["Si", 0.4773, 0.86, 0.775], ["Sn", 0.722, 0.9633, 0.1118], ["O", 0.2355, 0.0563, 0.0471], ["Si", 0.4151, 0.0851, 0.5059], ["O", 0.9267, 0.8084, 0.8676], ["O", 0.7598, 0.9405, 0.946], ["O", 0.8293, 0.1703, 0.6227], ["O", 0.5398, 0.8611, 0.6552], ["O", 0.4945, 0.0077, 0.4303], ["O", 0.6989, 0.3832, 0.2118], ["O", 0.2841, 0.0571, 0.4945], ["Si", 0.2006, 0.445, 0.6458], ["O", 0.9183, 0.3779, 0.1981], ["O", 0.0091, 0.7382, 0.6823], ["O", 0.6839, 0.9142, 0.5048], ["Si", 0.0388, 0.67, 0.5727], ["O", 0.5103, 0.6049, 0.6245], ["Si", 0.8866, 0.6175, 0.3806], ["Si", 0.991, 0.2769, 0.2638], ["O", 0.4803, 0.4252, 0.1587], ["O", 0.8344, 0.0809, 0.1227], ["O", 0.3018, 0.3087, 0.8707], ["Sn", 0.9459, 0.2062, 0.5219], ["O", 0.7931, 0.7121, 0.3381], ["O", 0.3422, 0.8695, 0.7681], ["O", 0.1134, 0.2228, 0.9245], ["O", 0.6313, 0.2543, 0.5487], ["Si", 0.5212, 0.3073, 0.4809]]}, "run_times": ["r²SCAN and HSE06 on the channel's crystal in our DFT code (4 atoms): 11 s on 16 vCPUs (Intel Xeon).", "melt, quench and vibrations of the glass with PET-MAD, 6 runs (117 atoms): 1,488 to 1,783 s each on 4 vCPUs (Intel Xeon).", "r²SCAN relaxation of the glass in our DFT code, 6 runs (117 atoms): 205 to 580 s each on 16 vCPUs (AMD EPYC, Intel Xeon).", "levels of the glass in our DFT code, once with HSE06 and twice with dielectric-dependent PBE0, 6 runs (117 atoms): 222 to 464 s each on 16 vCPUs (AMD EPYC).", "melt and quench of the insulator on the channel with PET-MAD, 10 runs (297 atoms): 711 to 2,022 s each on 16 vCPUs (AMD EPYC, Intel Xeon).", "r²SCAN relaxation of the stack in our DFT code, 10 runs (387 atoms): 517 to 1,446 s each on 16 vCPUs (AMD EPYC, Intel Xeon)."]}